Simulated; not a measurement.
{"formula": "Ca3Pd7As4", "space_group": "C2/m", "property": "relaxed structure and formation energy", "method": {"name": "r²SCAN", "program": "dft", "known_error": "On compounds other than oxides and halides in our tests, it missed measured formation enthalpies by 0.06 eV per atom and volumes by 1.6% on average. Its competing phases and elements may have used any of our builds. Put on one zero, their energies agreed within 0.13 meV per atom in nine of ten, but about one magnetic run in fifty ended in another state."}, "notes": ["A learned potential took the relaxation's first steps, and DFT finished it. No distortion of lower symmetry was looked for, except any that an order of spins or orbitals brings, so the crystal may be unstable against one.", "The hull is built from a list of measured and predicted phases of these elements, in the same method. Most of those were relaxed by a learned potential and then loosely by DFT, which in a few left the potential's cell as it was.", "In our tests the cohesive energies of 22 transition metals missed by 0.4 eV per atom on average, and a compound carries its elements' errors in proportion.", "The states at the Fermi level are averaged over about 0.1 eV.", "A label such as Ca1 counts that element's sites, in the structure's order.", "The formation energy is relative to fcc Ca, fcc Pd (ferromagnetic in r²SCAN, unlike the real metal; the moments lower that metal by about 10 meV per Pd atom) and black As (not its usual form).", "Our list of phases has no other structure of this formula, so none was compared."], "values": {"formation_energy_eV_per_atom": -0.825, "energy_above_hull_meV_per_atom": 2, "cohesive_energy_eV_per_atom": 4.14, "band_gap_eV": 0.0, "states_at_fermi_level_per_eV_per_atom": 0.45, "unenhanced_sommerfeld_coefficient_mJ_per_K2_per_mol_of_atoms": 1.07, "density_g_per_cm3": 7.65, "volume_Å3_per_atom": 18.06, "magnetic_order": "none", "dimensions_of_bonding": 3, "is_polar": false, "nearest_neighbours_Å": {"Pd–As": 2.5, "Ca–As": 3.01, "Ca–Pd": 3.02}, "neighbours": {"Ca1": "6 As (2 at 3.01 and 4 at 3.14 Å) [CaAs₆ octahedron, angles 82 to 98°]", "Ca2": "10 Pd at 3.02 to 3.25 Å and 4 As (2 at 3.03 and 2 at 3.04 Å) [1 more As at 3.82 Å]", "Pd1": "2 As at 2.50 Å (180° apart), 4 Ca at 3.02 Å and 6 Pd (4 at 3.03 and 2 at 3.22 Å)", "Pd2": "3 As (2 at 2.51 and 1 at 2.56 Å), 5 Pd (2 at 2.87, 2 at 2.91 and 1 at 3.22 Å) and 3 Ca (1 at 3.04 and 2 at 3.15 Å)", "Pd3": "4 As (1 at 2.55, 1 at 2.56 and 2 at 2.64 Å), 3 Pd (1 at 2.87 and 2 at 2.94 Å) and 3 Ca (2 at 3.14 and 1 at 3.25 Å) [PdAs₄ tetrahedron, angles 103 to 112°]", "Pd4": "3 As (1 at 2.53 and 2 at 2.56 Å), 5 Pd (1 at 2.87, 2 at 2.91 and 2 at 3.03 Å) and 2 Ca at 3.04 and 3.20 Å", "As1": "6 Pd (1 at 2.50, 3 at 2.56 and 2 at 2.64 Å) and 3 Ca (1 at 3.01 and 2 at 3.03 Å)", "As2": "5 Pd at 2.51 to 2.56 Å and 4 Ca (2 at 3.04 and 2 at 3.14 Å)"}, "lowest_mixture_of_other_formulas": [{"formula": "CaPd2As", "space_group": "Pnma", "share_of_atoms": 0.571, "formation_energy_eV_per_atom": -0.866, "structure_is_from": "Alexandria"}, {"formula": "CaPd3As2", "space_group": "C2/m", "share_of_atoms": 0.429, "formation_energy_eV_per_atom": -0.775, "structure_is_from": "Alexandria"}], "energy_above_that_mixture_meV_per_atom": 2}, "structure": {"cell": {"a": 15.755, "b": 4.126, "c": 9.575, "beta": 125.65}, "sites": [["Ca", "2a", 0, 0, 0], ["Ca", "4i", 0.3279, 0, 0.3306], ["Pd", "2c", 0, 0, 0.5], ["Pd", "4i", 0.1724, 0, 0.421], ["Pd", "4i", 0.3038, 0, 0.9695], ["Pd", "4i", 0.4879, 0, 0.7192], ["As", "4i", 0.1064, 0, 0.8215], ["As", "4i", 0.333, 0, 0.7341]], "relaxed_in": "r²SCAN", "before_relaxation": {"source": "a calculated one from the Alexandria database", "space_group": "C2/m", "cell": {"a": 15.859, "b": 4.158, "c": 9.627, "beta": 125.43}, "sites": [["Ca", "2a", 0, 0, 0], ["Ca", "4i", 0.328, 0, 0.331], ["Pd", "2c", 0, 0, 0.5], ["Pd", "4i", 0.1711, 0, 0.4211], ["Pd", "4i", 0.3046, 0, 0.9702], ["Pd", "4i", 0.4882, 0, 0.7207], ["As", "4i", 0.1067, 0, 0.8219], ["As", "4i", 0.3324, 0, 0.7329]]}}, "notes_on_the_results": {"notes": ["Through its 6 As, Ca1 shares edges with 4 Ca and 10 Pd, and corners with 8 Ca (Ca–As–Ca 137 to 145°) and 12 Pd. Through its 4 As, Ca2 shares edges with 3 Ca and 5 Pd, and corners with 4 Ca (Ca–As–Ca 137 to 145°) and 12 Pd. Through its 2 to 4 As, each Pd shares edges with 0 to 5 Ca and 0 to 3 Pd, and corners with 3 to 8 Ca and 8 to 13 Pd (Pd–As–Pd 71 to 150°).", "The relaxed crystal is itself among the listed phases, one from Alexandria.", "No lower state came from starting with parallel spins."]}, "run_times": {"relaxation_and_ground_state": ["The learned potential PET-MAD, first guess at the structure, which DFT may not use (14 atoms): 9 s on 4 vCPUs (Intel Xeon).", "r²SCAN single point, 2 runs (14 atoms): 18 s (135 k-points, light settings) and 20 s (40 k-points, spin-polarised) on 4 vCPUs (AMD EPYC).", "r²SCAN single point, 3 runs (14 atoms): from 13 s (135 k-points, spin-polarised, light settings) to 16 s (400 k-points) on 16 vCPUs (AMD EPYC), summing to 43 s.", "r²SCAN relaxation (14 atoms, 160 k-points, 5 steps): 15 s on 16 vCPUs (AMD EPYC).", "r²SCAN single point with band energies (14 atoms, 200 k-points, bands at 258 k-points): 32 s on 16 vCPUs (AMD EPYC).", "Together these used 27 vCPU-minutes."]}}